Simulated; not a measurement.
{"formula": "SiO2", "space_group": "P2_1/c", "property": "electric field gradients and quadrupole couplings", "method": {"name": "r²SCAN", "program": "dft", "known_error": "In our tests on 74 crystals, 83 quadrupole couplings of various elements lay typically 10% from the measured ones, and within 25% four times in five, though small ones can be far off."}, "notes": ["The gradients are for atoms at rest. Vzz is the tensor's principal value of largest size. A coupling is the size of eQVzz/h, for the isotope's tabulated quadrupole moment Q (Stone, IAEA, INDC(NDS)-0833, 2021). A site's number counts its element's sites in the structure's order.", "The remaining notes are on the crystal's structure and ground state.", "The gap in r²SCAN is typically 20 to 30% too narrow, by our tests."], "caution": "The crystal's structure or ground state is in some doubt; see the notes after the results.", "structure": {"cell": {"a": 8.524, "b": 4.939, "c": 9.796, "beta": 124.09}, "sites": [["Si", "4e", 0.1241, 0.107, 0.2876], ["Si", "4e", 0.374, 0.2414, 0.6628], ["O", "4e", 0.057, 0.7041, 0.768], ["O", "4e", 0.1988, 0.1602, 0.1708], ["O", "4e", 0.2959, 0.164, 0.4754], ["O", "4e", 0.4723, 0.5197, 0.2796]], "relaxed_in": "r²SCAN", "starting_structure": "a calculated one from the Materials Project"}, "values": {"sites": {"Si1": {"Vzz_1e21_V_per_m2": -0.49, "asymmetry": 0.59}, "Si2": {"Vzz_1e21_V_per_m2": 0.54, "asymmetry": 0.7}, "O1": {"Vzz_1e21_V_per_m2": 9.01, "asymmetry": 0.17, "Vzz_axis": "at 18° to its shortest bond (to Si)", "isotope": "17O", "quadrupole_coupling_size_MHz": 5.58, "highest_NQR_line_MHz": 1.66}, "O2": {"Vzz_1e21_V_per_m2": 9.2, "asymmetry": 0.14, "Vzz_axis": "at 17° to its shortest bond (to Si)", "isotope": "17O", "quadrupole_coupling_size_MHz": 5.69, "highest_NQR_line_MHz": 1.7}, "O3": {"Vzz_1e21_V_per_m2": 9.41, "asymmetry": 0.14, "Vzz_axis": "at 14° to its shortest bond (to Si)", "isotope": "17O", "quadrupole_coupling_size_MHz": 5.83, "highest_NQR_line_MHz": 1.74}, "O4": {"Vzz_1e21_V_per_m2": 9.24, "asymmetry": 0.2, "Vzz_axis": "at 17° to its shortest bond (to Si)", "isotope": "17O", "quadrupole_coupling_size_MHz": 5.72, "highest_NQR_line_MHz": 1.7}}}, "ground_state": {"method": "r²SCAN", "program": "dft", "energy_above_hull_meV_per_atom": 8, "magnetic_order": "none"}, "notes_on_the_results": {"notes": ["By Löwdin's projections, O2's p orbital along the axis of Vzz holds 1.59 electrons, and the two across it 1.82 each on average; O3's p orbital along the axis of Vzz holds 1.59 electrons, and the two across it 1.82 each on average; O4's p orbital along the axis of Vzz holds 1.59 electrons, and the two across it 1.82 each on average. These counts move charge from anions to cations, so they compare only between sites with like neighbours, and to about 0.03 electron. In our tests such counts followed large changes of a gradient, but not always those of about 10%.", "The remaining notes are on the crystal's structure and ground state.", "The crystal lies 8 meV per atom above another structure of this formula, a measured one (COD 9005017) in space group P3_221."]}, "run_times": {"this_property": ["r²SCAN single point with electric field gradients (24 atoms, 120 k-points): 7 s on 16 vCPUs (AMD EPYC).", "r²SCAN single point (24 atoms, 120 k-points): 11 s on 16 vCPUs (AMD EPYC).", "Together these used 4.8 vCPU-minutes."]}}